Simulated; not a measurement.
{"formula": "La2AuGe3", "space_group": "C2/m", "property": "Mössbauer parameters", "of": {"nucleus": "197Au"}, "method": {"name": "r²SCAN", "program": "dft", "known_error": "Those of linear gold(I) were 11 to 38% too small, and those of square-planar gold(III) up to 1.9 mm/s off, most of all where the measured one is near zero."}, "notes": ["Spin–orbit coupling is left out, which can move the gradients at and beside Au. In our tests it moved some heavy elements' by next to nothing, and Bi's in Bi₂Se₃ by over half.", "The line was fitted to shifts from −1.47 to +2.45 mm/s, so one outside that range may be further off."], "structure": {"cell": {"a": 9.027, "b": 8.565, "c": 8.674, "beta": 121.19}, "sites": [["La", "4g", 0, 0.2477, 0], ["La", "4i", 0.2468, 0, 0.4972], ["Au", "4i", 0.308, 0, 0.1654], ["Ge", "4i", 0.1985, 0, 0.83], ["Ge", "8j", 0.051, 0.2489, 0.665]], "relaxed_in": "r²SCAN", "starting_structure": "a calculated one from the Alexandria database"}, "values": {"sites": {"Au": {"isomer_shift_mm_per_s": null, "quadrupole_splitting_mm_per_s": 1.05, "Vzz_1e21_V_per_m2": 9.86, "asymmetry": 0.15, "Vzz_axis": "along a"}}}, "ground_state": {"method": "r²SCAN", "program": "dft", "energy_above_hull_meV_per_atom": 0, "magnetic_order": "none"}, "notes_on_the_results": {"notes": ["The parameters are for atoms at rest. Velocities are for the γ ray of 77.3 keV. The splitting has the sign of eQVzz, for the ground level's tabulated quadrupole moment Q of +547 mb (Stone, IAEA, INDC(NDS)-0833, 2021).", "At Au the isomer shift comes out as +3.96 mm/s.", "By Löwdin's projections in the DFT code, Au's d orbitals hold 9.54 electrons, and dxy + dx²−y² − (dxz + dyz)/2 − dz² is −0.05, with z along the axis of Vzz. These counts move charge from anions to cations, so they compare only between sites with like neighbours, and to about 0.03 electron. A positive imbalance makes Vzz more positive, but uneven p orbitals, which aren't counted, often outweigh it.", "The isomer shift is against a source in Pt, from the density at the nucleus by a straight line that is fitted to the measured shifts of 12 sites. It misses those by nearly a fifth of their range, so the shift isn't given as a value."]}, "run_times": {"this_property": ["r²SCAN single point with electric field gradients (12 atoms, 704 k-points): 43 s on 16 vCPUs (Intel Xeon).", "r²SCAN single point with electric field gradients on a coarser k-mesh as a check (12 atoms, 360 k-points): 2.0 min on 4 vCPUs (Intel Xeon).", "r²SCAN single point (12 atoms, 360 k-points): 29 s on 16 vCPUs (AMD EPYC).", "Together these used 27 vCPU-minutes."]}}